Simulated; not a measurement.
{"property": "capture of carriers at a defect's level", "host": "monoclinic HfO₂", "formula": "HfO2", "space_group": "P2_1/c", "defect": "W on a site of Hf next to a vacancy of Hf", "symbol": "W_Hf–v_Hf", "level": "(0/-1)", "series": ["Capture at the levels of W_Hf–v_Hf in monoclinic HfO₂", "Capture at the (0/-1) level of W_Hf in monoclinic HfO₂, alone and with a neighbouring defect", "Capture at the (0/-1) level of v_Hf in monoclinic HfO₂, alone and with a neighbouring defect"], "method": "Every value is calculated by DFT, and not measured, in our plane-wave PAW DFT code. Each is under its method's name: the screened hybrid HSE06; DD-r²SCAN, which is r²SCAN with a share of 1/ε∞ = 0.22 of unscreened exact exchange; the middle-range hybrid HISS; or plain r²SCAN, whose gap is too narrow. The cell has 144 sites, on r²SCAN's lattice, with one mean-value k-point and smooth cutoffs centred on 510 eV (HSE06 and HISS) and 540 eV (DD-r²SCAN and r²SCAN). Each charge's start came from a search of many sites, shapes and spins in r²SCAN and HSE06, on an earlier build. HSE06 relaxed those starts. To find two states that a downhill path joins, one charge's structure is then given the other charge and relaxed. Each method relaxed both states at those spins, and followed each along the line through the minima, with closed shells kept unpolarised. Lower electronic states were searched for at both minima's structures, and not at the other points. The points take a looser SCF tolerance than the default, which moved a test's energy by under 0.2 meV. Where the carrier leaves its orbital on the defect, the difference of the two curves is extended as a straight line. Levels have Kumagai and Oba's correction (Phys. Rev. B 89, 195205), and count from that method's own band edges. The ions beyond the cell are added, as a second vibration that a point charge displaces, to the relaxation energies, Huang–Rhys factors, light, barriers and cross-sections. Cross-sections follow Alkauskas, Yan and Van de Walle (Phys. Rev. B 90, 075202), on each method's anharmonic curves. All take HSE06's electron–phonon coupling with the bands within 26 meV of the edge, uncorrected for the cell's charge, and a point charge's Sommerfeld factor at HSE06's harmonic mean mass. That analysis is by our own code. There is no spin–orbit coupling, dispersion term, vibrational entropy or narrowing of the gap by vibrations.", "lab_check": {"result": "This kind missed most of the marks that were set before it was compared with measurements. Only its levels passed. The figures are HSE06's, mostly for Si, Ge and GaN, and no gate oxide or silicon nitride was checked.", "levels": "Passed in HSE06 and DD-r²SCAN, and missed in the other two. 55 of 57 were found, and missed by 0.13 eV on average (10% of the gap), and by up to 0.67. DD-r²SCAN's missed by 0.13, HISS's by 0.18 and r²SCAN's by 0.28. Differences within a host missed by 0.14 eV, which is 90% of their mean size, though those over 0.2 eV had the right sign in 93% of pairs. The only three in oxides (Ga₂O₃ and ZnO) were all about 0.4 eV too shallow (34 to 71% of their depth). HSE06's gaps of GaN and AlN are 8% too narrow, and the other hybrids' 5 to 16% too wide. Oxides' gaps may be further off.", "relaxation_energies": "Missed. 20 were too large by 0.17 eV on average (53% of the measured mean), as an offset and not a factor, and the other hybrids' were larger still. In GaN about 0.07 eV of that comes from how the measured ones are defined. Changes within a host were good to 28%, and those over 0.1 eV had the right sign in 96% of pairs. Ten phonon energies were 37% too low, largely as they leave out the ions beyond the cell.", "light": "Missed. All 16 energies were too low, by 0.45 eV on average (17%; DD-r²SCAN's missed by 12% and HISS's by 11%) and by up to 1.3 in ZnO, though changes over 0.2 eV within a host all had the right sign. Ten widths in GaN were within 11% on average, but their order was unreliable.", "cross_sections": "Missed badly. 30 of 44 got a value. The 16 that release under three times their relaxation energy were off by a median factor of 10, and by up to 10⁵. The other 14 were off by a median factor of about 6,000, and by up to 10¹⁰ or more, nearly all too low, as were all 7 at attractive centres.", "barriers": "Missed. The cross-sections' own had a value for only 11, which missed by 0.02 eV on average, or as much as their size. Of the 16 classical barriers on the curves, 8 were under 0.1 eV, and the rest were 0.12 to 2.3 eV. So a high barrier or a small cross-section here doesn't show that the real capture is slow."}, "known_error": "A random sample, of 69 levels of 25 defects, was repeated in HSE06 in a cell about twice as large, at one k-point. In gaps over 2 eV the levels moved by 0.3% of the gap on average, the relaxation energies by 1.5% of their mean and the barriers by 5% of theirs. In narrower gaps those were 1.3%, 7% and 27%, the last mostly in a few cases. Cross-sections typically moved under twofold, but at worst by over 10⁵ (in Ge). By the later, fuller set of those repeats, about one in nine distances between the minima, and one in seven Huang–Rhys factors, moved by 10% or more. Searching 26 crossings in all coordinates changed their barriers by about 20% of their mean, and lowered 5 by over 0.1 eV. In a small cell, VASP's HSE06 repeated 172 sums of the two relaxation energies to 0.3% of their mean in the wider gaps, and to 0.5% in the narrower. In one more it ended in another electronic state, and was 55% higher. A barrier that rests on an extended curve is rough. Searching 61 defects again, with three times the random moves, found a lower state at 7 of their 183 stable charges (4%).", "definitions": "Q is the mass-weighted distance along the straight line from the higher charge's minimum (x = 0) to the lower's (x = 1). A charge's relaxation energy is its energy at the other's structure above its own minimum. Its phonon energy is from the cell's curvature along Q about that minimum, and its Huang–Rhys factor counts the phonons in its relaxation. A barrier on the curves is the least classical energy at which the two states meet, with the carrier at its band's edge. Tunnelling or a crossing off the line can make a real activation energy far lower, and a repulsive centre's field adds to it. Marcus's is (released − λ)²/4λ, for the mean relaxation energy λ, where the two are within twofold. A capture is inverted if it releases more than the final charge's relaxation energy. Light's energies are vertical ones, between the level and that band's edge. They're given where they lie in the gap and both charges keep the carrier on the defect, and don't show that it glows. A width is at half height, for a Gaussian. It takes one vibration along the line for all those in the cell, and so is narrower than they would give wherever soft and stiff ones both take part. A cross-section is for direct capture by many phonons alone, into one final structure, and is the coefficient over √(3kT/m), with the density-of-states mass. It leaves out capture through excited or hydrogen-like states, other vibrations, Auger capture and light, so a real one can be far larger. The carrier is taken to be in its band, though many oxides trap holes by themselves. A host's atom between the sites, with an empty site beside it, has sometimes just swung aside by about 1 Å, with its bonds whole. A small v is a vacancy.", "notes_with_values_in_HSE06_unless_they_name_another_method": ["In this host HSE06 traps a hole with no defect, about 0.11 eV from its band's edge. So a defect binds one only by as much as its level is deeper than that.", "Some of these results are doubtful; see the notes after them."], "band_gap_eV": {"HSE06": 5.72, "DD-r²SCAN": 6.58, "HISS": 6.58, "r²SCAN": 4.59}, "level_above_valence_band_eV": {"HSE06": 1.52, "DD-r²SCAN": 1.69, "HISS": 1.92, "r²SCAN": 0.59}, "distance_between_the_minima_u½Å": {"HSE06": 5.88, "DD-r²SCAN": 5.95, "HISS": 6.04, "r²SCAN": 5.76}, "longest_move_of_an_atom_Å": {"HSE06": 1.08, "DD-r²SCAN": 1.1, "HISS": 1.13, "r²SCAN": 1.04}, "part_of_each_relaxation_energy_from_ions_beyond_the_cell_eV": 0.28, "states": [{"charge": 0, "net_spin_μB": 0, "structure_in_HSE06": "One O lies between the sites, with 1 O at 1.46 Å and 2 Hf at 2.06 to 2.84 Å. One W lies on a 7-fold site of Hf, with 7 O at 1.75 to 2.27 Å. A 7-fold site of Hf is empty, 2.77 Å from the O and 3.16 Å from the W. A 3-fold site of O is empty, 1.38 Å from the O and 3.63 Å from the W. The two empty sites are 2.04 Å apart. Those two atoms are 3.72 Å apart.", "relaxation_is_a_rough_one_from_an_extended_curve_in": "HSE06, DD-r²SCAN and HISS", "relaxation_energy_eV": {"HSE06": 2.87, "DD-r²SCAN": 3.04, "HISS": 3.54, "r²SCAN": 1.42}, "phonon_energy_meV": {"HSE06": 60, "DD-r²SCAN": 60, "HISS": 65, "r²SCAN": 54}, "Huang_Rhys_factor": {"HSE06": 46.0, "DD-r²SCAN": 49.0, "HISS": 53.0, "r²SCAN": 24.0}}, {"charge": -1, "net_spin_μB": 1, "structure_in_HSE06": "One W lies on a 7-fold site of Hf, with 7 O at 1.75 to 2.30 Å. A 7-fold site of Hf is empty, 3.14 Å from the W.", "relaxation_energy_eV": {"HSE06": 3.11, "DD-r²SCAN": 3.31, "HISS": 3.18, "r²SCAN": 3.3}, "phonon_energy_meV": {"HSE06": 32, "DD-r²SCAN": 33, "HISS": 34, "r²SCAN": 31}, "Huang_Rhys_factor": {"HSE06": 92.0, "DD-r²SCAN": 95.0, "HISS": 90.0, "r²SCAN": 99.0}}], "electron_capture": {"reaction": "W_Hf–v_Hf(0) + e⁻ → W_Hf–v_Hf(-1)", "centre": "neutral", "energy_released_eV": {"HSE06": 4.2, "DD-r²SCAN": 4.89, "HISS": 4.65, "r²SCAN": 4.0}, "barrier_rests_on_an_extended_curve_in": "HSE06, DD-r²SCAN, HISS and r²SCAN", "barrier_on_the_curves_eV": {"HSE06": 0.03, "DD-r²SCAN": 0.0, "HISS": 0.04, "r²SCAN": 0.01}, "Marcus's_barrier_eV": {"HSE06": 0.12, "DD-r²SCAN": 0.23, "HISS": 0.12}, "emitted_light_eV": {"HSE06": 1.09, "DD-r²SCAN": 1.58, "HISS": 1.47, "r²SCAN": 0.7}, "no_cross_section": "No usable electron–phonon coupling was obtained."}, "hole_capture": {"reaction": "W_Hf–v_Hf(-1) + h⁺ → W_Hf–v_Hf(0)", "centre": "attractive", "energy_released_eV": {"HSE06": 1.52, "DD-r²SCAN": 1.69, "HISS": 1.92, "r²SCAN": 0.59}, "barrier_rests_on_an_extended_curve_in": "r²SCAN", "Marcus's_barrier_eV": {"HSE06": 0.18, "DD-r²SCAN": 0.17, "HISS": 0.15}, "absorbed_light_that_frees_the_carrier_eV": {"HSE06": 4.63, "DD-r²SCAN": 5.0, "HISS": 5.1, "r²SCAN": 3.89}, "no_cross_section": "No usable electron–phonon coupling was obtained."}, "agreement_between_methods": {"the_level_lies": {"in the gap's lower half": "HSE06, DD-r²SCAN, HISS and r²SCAN"}, "the_lower_barrier_on_the_curves_is": {"the electron's": "HSE06, DD-r²SCAN, HISS and r²SCAN"}, "the_electron's_capture_is": {"inverted": "HSE06, DD-r²SCAN, HISS and r²SCAN"}, "the_hole's_capture_is": {"not inverted": "HSE06, DD-r²SCAN, HISS and r²SCAN"}, "range_of_λ_among_the_hybrids_as_percent_of_its_mean": 12}, "atoms_in_HSE06": {"orbital_that_takes_the_carrier": "By Löwdin's projections at x = 0.5 and one k-point, which can make like atoms differ, it has 52% on O1 (mostly p) and 33% on O2 (mostly p), and 2% on the half of the atoms that is furthest from the defect.", "bonds_and_near_distances_that_change_most_Å_from_0_to_-1": ["O2–O1 1.461 → 2.568", "O1–O10 4.845 → 3.922", "Hf2–O1 3.047 → 2.222", "Hf3–O1 2.843 → 3.524", "O1–O12 3.268 → 2.674", "O1–O4 3.565 → 3.005", "Hf4–O2 2.347 → 2.153", "Hf1–O2 2.178 → 2.045", "O13–Hf1 2.095 → 2.207"], "columns": "atom | place at x = 0, in Å from the defect's middle | move to x = 1, in Å | moments at x = 0 and 1, in μB | Bader charges likewise", "nearest_atoms": ["O1 | 0.02 -1.63 0.17 | 0.09 0.76 0.77 | 0.00 0.84 | -0.65 -0.77", "W1 | -1.16 1.37 -1.69 | 0.01 -0.01 0.01 | 0.00 0.00 | 3.16 3.16", "O2 | -0.40 -3.03 0.16 | -0.19 -0.19 -0.01 | 0.00 0.06 | -0.81 -1.33", "O3 | 0.21 0.28 -1.76 | 0.01 -0.02 0.01 | 0.00 0.00 | -1.05 -1.06", "O4 | -0.75 1.85 0.00 | 0.01 0.01 0.00 | 0.00 0.01 | -1.11 -1.10", "O5 | -0.17 2.79 -2.40 | 0.00 -0.01 0.00 | 0.00 0.00 | -1.24 -1.24", "Hf1 | -1.93 -1.64 0.84 | 0.11 -0.09 -0.01 | 0.00 0.01 | 2.73 2.75", "O6 | -1.97 -0.05 -3.09 | 0.00 0.00 0.00 | 0.00 0.00 | -1.36 -1.36", "O7 | -2.91 2.43 -0.85 | 0.01 -0.03 -0.01 | 0.00 0.00 | -1.38 -1.38", "Hf2 | 0.80 -1.32 3.10 | -0.03 0.06 -0.08 | 0.00 0.01 | 2.75 2.76", "O8 | -2.40 -0.16 -0.58 | 0.04 -0.05 0.00 | 0.00 0.00 | -1.38 -1.39", "O9 | -2.37 2.35 -3.35 | 0.00 0.01 -0.01 | 0.00 0.00 | -1.37 -1.37", "O10 | 1.89 2.47 1.95 | 0.00 0.00 0.01 | 0.00 0.00 | -1.33 -1.34", "O11 | 2.80 -0.35 -0.73 | 0.01 0.01 -0.02 | 0.00 0.00 | -1.36 -1.36", "O12 | 2.26 -0.29 2.14 | 0.14 0.01 0.05 | 0.00 0.00 | -1.36 -1.35", "Hf3 | 1.60 -1.30 -2.17 | 0.04 0.01 -0.04 | 0.00 0.00 | 2.79 2.78", "O13 | -2.81 -0.15 2.03 | 0.00 -0.01 0.00 | 0.00 0.00 | -1.41 -1.41", "Hf4 | -1.32 -3.88 -1.83 | 0.01 0.02 0.06 | 0.00 0.00 | 2.77 2.77"]}, "curves_in_HSE06": {"columns": "x | Q in u½Å | the cell's energy in eV above its own minimum, of W_Hf–v_Hf(0) | of W_Hf–v_Hf(-1). Brackets mark a point that the curve leaves out, as one charge's electrons are changing their state there or before it, and a dash one that wasn't obtained.", "points": ["-0.34 | -2.01 | 2.630 | (5.456)", "-0.26 | -1.55 | 1.433 | (4.260)", "-0.18 | -1.08 | 0.633 | (3.459)", "-0.11 | -0.65 | 0.203 | (3.029)", "0.00 | 0.00 | 0.000 | (2.822)", "0.10 | 0.59 | 0.125 | (2.943)", "0.20 | 1.18 | 0.431 | 2.535", "0.30 | 1.76 | 0.831 | 1.805", "0.40 | 2.35 | 1.256 | 1.261", "0.50 | 2.94 | 1.650 | 0.861", "0.60 | 3.53 | 1.962 | 0.560", "0.70 | 4.12 | 2.167 | 0.329", "0.80 | 4.70 | 2.281 | 0.155", "0.90 | 5.29 | (2.345) | 0.041", "1.00 | 5.88 | (2.398) | 0.000", "1.19 | 6.98 | (2.541) | 0.163", "1.36 | 7.98 | (2.832) | 0.583", "1.57 | 9.24 | – | 1.393", "1.79 | 10.51 | – | 2.607"]}, "host_crystal": {"primitive_cell_Å": ["5.1136 0.0000 -0.0068", "0.0000 5.1816 0.0000", "-0.8647 0.0000 5.2237"], "supercell_matrix": [[-1, 2, -1], [1, 2, 1], [2, -1, -1]], "nearest_image_Å": 12.4, "means_over_directions_in_r²SCAN": {"optical_permittivity": 4.55, "static_permittivity": 17.6, "mean_longitudinal_optical_phonon_meV": 83}, "masses_of_one_band_and_valley_in_HSE06": {"electron": {"density_of_states": 1.6, "harmonic_mean": 1.3}, "hole": {"density_of_states": 3.1, "harmonic_mean": 2.7}}}, "notes_on_the_results": {"notes_with_values_in_HSE06_unless_they_name_another_method": ["W_Hf–v_Hf(0) is never the lowest charge (a negative U), by at least 0.13 eV: +1 and -2 are equal at 1.57 eV from the valence band's edge.", "At the other charge's structure W_Hf–v_Hf(0) has a lower electronic state than the one whose values are given: by 0.62 eV in r²SCAN (net spin 2 μB).", "W_Hf–v_Hf(-1) is never the lowest charge (a negative U), by at least 0.08 eV: +1 and -2 are equal at 1.57 eV from the valence band's edge.", "When the search's W_Hf–v_Hf(0), which is 0.13 eV above the lowest, was given an electron, it relaxed to a state 2.07 eV above the lowest W_Hf–v_Hf(-1).", "In HSE06, DD-r²SCAN, HISS and r²SCAN the carrier changes its orbital on the defect between the minima. The curves keep to one orbital, so barriers beyond that change are less sure.", "In HSE06, DD-r²SCAN and HISS an atom moves by over 0.6 Å, so one straight vibration describes the change only roughly.", "In r²SCAN the relaxation energy of W_Hf–v_Hf(0) is from a calculated point that the curves leave out, where the carrier has partly spread. The extended curve passes above it, at 2.49 eV, since the spreading lowers that point and the extension can overshoot, so the hole's barrier is rough.", "In r²SCAN a curve has a hump between the minima, so the straight line is a poor path, and its barriers, phonon energies and cross-sections may be far off."]}, "run_times": ["HSE06 relaxation and search for lower electronic states in our DFT code, 4 runs (143 atoms): 32 to 44 s each on one H100.", "HSE06 in our DFT code: both charges' relaxations, the points of both curves, and the searches for lower electronic states (143 atoms): 366 s on one H100.", "HSE06 relaxation of the perfect supercell, and band edges in the primitive cell, in our DFT code (144 atoms): 19 s on one H200.", "HSE06 electron–phonon couplings with the band edges in our DFT code (143 atoms): 68 s on one H100.", "DD-r²SCAN in our DFT code: both charges' relaxations, the points of both curves, and the searches for lower electronic states (143 atoms): 532 s on one H100.", "DD-r²SCAN relaxation of the perfect supercell, and band edges in the primitive cell, in our DFT code (144 atoms): 17 s on one H200.", "HISS in our DFT code: both charges' relaxations, the points of both curves, and the searches for lower electronic states (143 atoms): 474 s on one H100.", "HISS relaxation of the perfect supercell, and band edges in the primitive cell, in our DFT code (144 atoms): 49 s on one H200.", "r²SCAN in our DFT code: both charges' relaxations, the points of both curves, and the searches for lower electronic states (143 atoms): 1,951 s on 32 vCPUs (AMD EPYC 9755).", "r²SCAN relaxation of the perfect supercell, and band edges in the primitive cell, in our DFT code (144 atoms): 20 s on 32 vCPUs (AMD EPYC)."]}